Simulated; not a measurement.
{"defect": "Al in place of Si", "place": "5.7 Å into the amorphous SiO₂ from interface 2, the N face, (000-1), of Al₀.₂₅Ga₀.₇₅N under SiO₂", "stack": "SiO₂ on the polar faces of Al₀.₂₅Ga₀.₇₅N", "series": ["Al on the Si site of amorphous SiO₂ in a stack of SiO₂ on the polar faces of Al₀.₂₅Ga₀.₇₅N, by its depth at interface 2, the N face, (000-1), of Al₀.₂₅Ga₀.₇₅N under SiO₂"], "model": "The clean cell has 266 atoms and is 11.5 × 11.5 Å in the plane. It repeats 12 Å of Al₀.₂₅Ga₀.₇₅N and 13 Å of amorphous SiO₂, with no vacuum. In the plane the Al₀.₂₅Ga₀.₇₅N has r²SCAN's lattice constant of GaN (a = 3.184 Å). About a quarter of each plane's cations are Al, at random, but its band edges are an ordered alloy's. The film is one small, fully bonded network of about 2.3 g/cm³, which stands in for the glass. Interface 1 has nine Ga–O and three Al–O bonds to the film. Interface 2 has seven N–Si and four N–Ga bonds to the film, with four Ga atoms in the film beside it. Both faces' bonding was chosen by counting electrons, to fill every bond and to offset the crystal's polarisation. The cell has one threefold Al atom and three threefold O atoms. The cell began with the bonds of a model of SiO₂ on the polar faces of GaN. That is one of 48 networks that were annealed by switching bonds under a model of springs, with six H atoms on chosen sorts of site. The learned potential PET-MAD relaxed the lowest, and r²SCAN chose among eight for a low energy, a clean gap, a small field in the channel and a usual density. The cell was aged until 47 anneals and pushes with PET-MAD proposed nothing that r²SCAN put 0.01 eV lower. r²SCAN then relaxed its atoms and its period. A real interface has many local structures, and this is only one.", "method": "Plane-wave PAW DFT in our DFT code, with waves that fade out about a cutoff of 510 eV and end at 561, the one k-point (¼, ¼, ¼) and 0.01 eV of Gaussian smearing. The meta-GGA r²SCAN and the screened hybrid HSE06 each relaxed all the atoms, at a fixed lattice. The learned potential PET-MAD, which knows no charge, relaxed 48 starts near this site and proposed 11 forms. Rough neutral single points, and then the relaxed states' orbitals, suggested which charges could be stable with the Fermi level between about -0.8 and 5.3 eV on HSE06's scale below. No charge past ±4 was tried, nor past ±2 in a cell that differs from the clean one only by an O atom or an added H. r²SCAN relaxed the likeliest forms, and some that were built by rule, with the charge +3, +2, +1, 0 or −1. In each charge that it held, it also relaxed any new form among the lowest two that another learned potential found from those forms and 32 or more distortions. That search had two rounds, whose starts and forms are counted together, repeats included. The second had more and other distortions, and handed up to twice as many forms to r²SCAN. HSE06 relaxed the lowest of them and further starts, with the charge +3, +2, +1, 0 or −1. Each charge's lowest state was then solved again, in every functional, with a free spin and a search for lower electronic states. A charge counts only if it stays at the defect. Its periodic images are removed by this study's own solution of Komsa and Pasquarello's model, with a Gaussian charge and a fitted dipole between layers of calculated permittivity, lined up at the far atoms. As a check, HSE06 relaxed each state again in a cell of twice the area, without that search. A layer's band edges are calculated apart, in the same functional on a k-mesh, and lined up by the potential at its inner atoms. They are the bulk material's, and lack a thin layer's confinement, though a monolayer's are those of the lone sheet. A crystal's have r²SCAN's shift from spin–orbit coupling, which nothing else has, and a glass's lie in the tails of its bands. No energy has vibrations or temperature.", "known_errors": "Against 10 measured levels of dangling bonds at Si and SiC under SiO₂, HSE06 was 0.58 eV off on average (28% of the gap). That failed our check, as it did no better between like cases than predicting no change. On Si its +1/0 levels were on average 0.31 eV too low (28%), and its 0/−1 levels 0.13 eV too high (12%). On SiC those of a C adatom over a second-layer C, which may not be the measured centre, were 2.01 eV too high (62%). On the hollow site, which was tried afterwards, its +1/0 level was 0.43 eV too low (13%), and its 0/−1 level 0.92 eV too high (28%). Against 46 measured levels of main-group defects in bulk crystals, placed in the middle of such stacks' channels, HSE06 gave a value for 43, and was 0.13 eV off on average (7% of the gap). That missed our marks, but beat predicting no change between like cases. Against 24 measured levels of transition metals placed likewise, HSE06 was 0.18 eV off on average (13% of the gap). That passed our check. Against 9 measured levels in insulators, which are less surely assigned, HSE06 gave a value for 7, and was 0.54 eV off on average (8% of the insulator's calculated gap), mostly too low. That missed our marks, but beat predicting no change between like cases. Against 36 measured valence offsets at insulators, HSE06 was 0.73 eV off on average (36% of their size), mostly too low. That missed our marks, but beat predicting no change between like cases. HSE06's isotropic hyperfine couplings were a median of 22% from 9 measured ones. That missed our marks, but beat predicting no change between like cases. This stack's HSE06 barrier for holes from Al₀.₂₅Ga₀.₇₅N into amorphous SiO₂, at its (0001) face, is 2.27 eV (70%) under one laboratory's measurement. A 4×4 k-mesh moved r²SCAN's formation energies of seven defects by up to 0.03 eV (about 1%) in a stack on Si that is 12 Å wide, and a Si vacancy's by 0.18 eV (about 5%) in one of 11 Å. The search for forms had one round unless the method says two, and it can miss a lower one, above all in a glass. After one round, a harder search put some charge over 0.1 eV lower in r²SCAN in 18 of 70 random defects, by 0.55 eV on average (19% of those formation energies) and up to 1.3. After two, a third round did so in 8 of 50 others, by 0.47 eV on average (23% of those formation energies) and up to 1.0. A state with fewer than two unpaired electrons had our DFT code's light search for lower electronic states, and its standard one lowered none of 180 such states. In 139 defects, VASP's r²SCAN levels on the same structures differed by 0.02 eV on average (0.8% of the first layer's HSE06 gap).", "notes": ["In HSE06 these atoms have left their sites in the clean stack, by up to 2.7 Å: in charge +2, Al267 and O210. The energies and levels of such a charge include that rearrangement.", "In charge +1 the atoms ended in different forms in HSE06 and r²SCAN, so part of their difference is one of structure.", "In HSE06's charge +2 the stack's own anions have bonded to each other (O210–O218), which takes two holes. A level that makes such a bond may be the stack's own, and the search reaches it beside only some defects.", "A cell of twice the area moves HSE06's energy of charge +2 by +0.22 eV, so the values aren't converged to better than that.", "The defect may have further levels in its own layer's wider gap, since a charge whose orbital lies in the bands of Al₀.₂₅Ga₀.₇₅N can't be kept on it here."], "conventions": "Edges, levels and orbitals count from each functional's own valence edge of Al₀.₂₅Ga₀.₇₅N, where that layer comes nearest to the defect. A formation energy has the Fermi level there, and exchanges atoms with fcc Al and Si. A solid element has its r²SCAN structure, a dense k-mesh, and no spin unless it's Cr, Mn, Fe, Co or Ni. A hybrid's energy for a metal is a doubtful zero, as the program often warned there of an unstable state, and its search lowered Co and Ni by 0.1 to 0.3 eV an atom. Atoms keep their numbers in the clean stack. The near atoms' places count from the defect's centre, with z across the layers. Each is at its periodic image nearest that, so a bond may cross the cell's edge. An IAO charge is an atom's charge in our DFT code's intrinsic atomic orbitals. A distortion includes any shift of whole layers against each other, which so small a cell can exaggerate.", "the_site_in_the_clean_stack_in_HSE06": {"atoms": [{"atom": "Si199", "bonds_angstrom": ["O 1.614", "O 1.616", "O 1.634", "O 1.644"], "bond_angles_degrees": [103.2, 106.0, 108.0, 111.6, 113.5, 114.5], "iao_charge": 1.85}]}, "band_edges_eV": {"HSE06": {"Al₀.₂₅Ga₀.₇₅N": {"valence": 0.0, "conduction": 3.72}, "amorphous SiO₂": {"valence": -0.83, "conduction": 6.64}}, "HISS": {"Al₀.₂₅Ga₀.₇₅N": {"valence": 0.0, "conduction": 4.6}, "amorphous SiO₂": {"valence": -1.07, "conduction": 7.47}}, "TASK": {"Al₀.₂₅Ga₀.₇₅N": {"valence": 0.0, "conduction": 3.68}, "amorphous SiO₂": {"valence": -0.68, "conduction": 7.82}}, "r²SCAN": {"Al₀.₂₅Ga₀.₇₅N": {"valence": 0.0, "conduction": 2.9}, "amorphous SiO₂": {"valence": -0.57, "conduction": 5.79}}, "G₀W₀ from HSE06, in the bulk crystal, on HSE06's scale, with no like correction to the defect's levels": {"known_error": "G₀W₀'s edges aren't shown to be better than the hybrids'. It has no vertex terms or vibrations, its gap of Si is 1.41 eV, or 26% over the 1.12 measured at room temperature, and a start from r²SCAN made seven crystals' gaps 6 to 15% narrower.", "Al₀.₂₅Ga₀.₇₅N": {"valence": -0.83, "conduction": 3.65}}}, "lowest held charges as the Fermi level rises through the gap of Al₀.₂₅Ga₀.₇₅N": {"HSE06": ["+2", "0", "−1"], "HISS": ["+2", "−1"], "TASK": ["0", "−1"], "r²SCAN": ["0", "−1"]}, "charge_transition_levels": [{"charges": "+2/+1", "eV": {"HSE06": 0.73, "HISS": 1.08, "TASK": 0.06, "r²SCAN": 0.15}, "against Al₀.₂₅Ga₀.₇₅N": {"in the gap": ["HSE06", "HISS", "TASK", "r²SCAN"]}, "in_HSE06": {"both_charges_can_be_the_lowest": false, "mass_weighted_distortion_angstrom_root_u": 11.7, "note": "The two charges differ in their bonds, so the distortion and any relaxation energy include that rebonding, which may have a barrier.", "from the edges of Al₀.₂₅Ga₀.₇₅N, eV": {"over_valence": 0.73, "under_conduction": 2.99}, "from the edges of amorphous SiO₂, eV": {"over_valence": 1.56, "under_conduction": 5.91}, "at the fixed atoms of charge +2": {"vertical_level_eV": 2.62, "relaxation_energy_eV": 1.89}, "eV in a cell of twice the area": 0.57}}, {"charges": "+2/0", "eV": {"HSE06": 0.59, "HISS": 1.02, "TASK": -0.29, "r²SCAN": -0.2}, "against Al₀.₂₅Ga₀.₇₅N": {"in the gap": ["HSE06", "HISS"], "under the valence edge": ["TASK", "r²SCAN"]}, "in_HSE06": {"both_charges_can_be_the_lowest": true, "mass_weighted_distortion_angstrom_root_u": 19.0, "note": "The two charges differ in their bonds, so the distortion and any relaxation energy include that rebonding, which may have a barrier.", "from the edges of Al₀.₂₅Ga₀.₇₅N, eV": {"over_valence": 0.59, "under_conduction": 3.13}, "from the edges of amorphous SiO₂, eV": {"over_valence": 1.42, "under_conduction": 6.05}, "eV in a cell of twice the area": 0.47}}, {"charges": "+1/0", "eV": {"HSE06": 0.45, "HISS": 0.96, "TASK": -0.65, "r²SCAN": -0.55}, "against Al₀.₂₅Ga₀.₇₅N": {"in the gap": ["HSE06", "HISS"], "under the valence edge": ["TASK", "r²SCAN"]}, "in_HSE06": {"both_charges_can_be_the_lowest": false, "mass_weighted_distortion_angstrom_root_u": 11.9, "note": "The two charges differ in their bonds, so the distortion and any relaxation energy include that rebonding, which may have a barrier.", "from the edges of Al₀.₂₅Ga₀.₇₅N, eV": {"over_valence": 0.45, "under_conduction": 3.27}, "from the edges of amorphous SiO₂, eV": {"over_valence": 1.28, "under_conduction": 6.2}, "eV in a cell of twice the area": 0.37}}, {"charges": "0/−1", "eV": {"HSE06": 0.68, "HISS": 0.95, "TASK": 0.2, "r²SCAN": 0.34}, "against Al₀.₂₅Ga₀.₇₅N": {"in the gap": ["HSE06", "HISS", "TASK", "r²SCAN"]}, "in_HSE06": {"both_charges_can_be_the_lowest": true, "mass_weighted_distortion_angstrom_root_u": 2.9, "from the edges of Al₀.₂₅Ga₀.₇₅N, eV": {"over_valence": 0.68, "under_conduction": 3.04}, "from the edges of amorphous SiO₂, eV": {"over_valence": 1.51, "under_conduction": 5.96}, "at the fixed atoms of charge 0": {"vertical_level_eV": 2.13, "relaxation_energy_eV": 1.45}, "eV in a cell of twice the area": 0.7}}], "U = E(q+1) + E(q−1) − 2E(q), in eV, by q": {"+1": {"HSE06": -0.29, "HISS": -0.12, "TASK": -0.7, "r²SCAN": -0.69}, "0": {"HSE06": 0.23, "HISS": -0.01, "TASK": 0.84, "r²SCAN": 0.89}}, "charge_states": [{"charge": "+2", "formation_energy_eV": {"HSE06": 1.35, "HISS": 0.64, "r²SCAN": 2.56}, "in_HSE06": {"net_spin_moment_mu_B": 1, "atoms": [{"atom": "Al267", "bonds_angstrom": {"O258": 1.689, "O237": 1.693, "O218": 1.896, "O239": 2.019}, "bond_angles_degrees": [80.3, 98.4, 102.6, 107.4, 121.0, 147.1], "iao_charge": 1.44}, {"atom": "O218", "bonds_angstrom": {"O210": 1.294, "Al267": 1.896}, "bond_angles_degrees": [118.4], "iao_charge": -0.19, "iao_charge_in_the_clean_stack": -0.92}, {"atom": "O210", "bonds_angstrom": {"O218": 1.294, "Si203": 1.798}, "bond_angles_degrees": [111.8], "iao_charge": -0.2, "iao_charge_in_the_clean_stack": -0.92}, {"atom": "Ga137", "bonds_angstrom": {"N124": 1.871, "N132": 1.889, "N121": 1.929}, "bond_angles_degrees": [111.8, 113.1, 121.8], "iao_charge": 1.0, "iao_charge_in_the_clean_stack": 0.98}, {"atom": "O151", "bonds_angstrom": {"Si191": 1.603, "Ga140": 1.859}, "bond_angles_degrees": [136.4], "iao_charge": -0.86, "iao_charge_in_the_clean_stack": -0.82}, {"atom": "Ga142", "bonds_angstrom": {"N135": 1.881, "N121": 1.893, "N126": 1.897}, "bond_angles_degrees": [115.9, 115.9, 118.3], "iao_charge": 1.0, "iao_charge_in_the_clean_stack": 0.99}, {"atom": "O154", "bonds_angstrom": {"Si178": 1.605, "Al144": 1.767}, "bond_angles_degrees": [143.5], "iao_charge": -0.92, "iao_charge_in_the_clean_stack": -0.86}, {"atom": "Si183", "bonds_angstrom": {"O212": 1.602, "O249": 1.612, "O236": 1.613, "O158": 1.721}, "bond_angles_degrees": [100.2, 103.5, 105.9, 106.7, 113.4, 127.2], "iao_charge": 1.84, "iao_charge_in_the_clean_stack": 1.84}], "new_bonds_angstrom": {"O158–Si183": 1.72, "Si203–O210": 1.8, "O210–O218": 1.29, "O218–Al267": 1.9, "O237–Al267": 1.69, "O239–Al267": 2.02, "O258–Al267": 1.69}, "broken_bonds_angstrom": {"Ga137–O151": 2.69, "Ga142–O154": 2.93, "Si183–O210": 4.82, "Si203–O218": 2.58}, "largest_move_of_a_host_atom_angstrom": {"within 5 Å": 2.69, "beyond": 1.26}, "hirshfeld_spins": {"O218": 0.5, "O210": 0.43}, "hyperfine_couplings_MHz": [{"atom": "O218", "isotope": "O-17", "isotropic": -52.1, "principal_values": [-241.0, 40.8, 43.9]}, {"atom": "O210", "isotope": "O-17", "isotropic": -47.7, "principal_values": [-213.0, 32.8, 37.2]}, {"atom": "Si203", "isotope": "Si-29", "isotropic": 12.7, "principal_values": [11.3, 13.1, 13.6]}, {"atom": "Al267", "isotope": "Al-27", "isotropic": -10.6, "principal_values": [-12.2, -12.0, -7.6]}], "localised_orbitals": [{"eV": 1.27, "spin": "down", "filling": 0.0, "share_on_the_near_atoms": 0.94, "largest_shares": {"O218": 0.48, "O210": 0.41}}], "included_correction_for_periodic_images_eV": 0.42, "near_atoms_angstrom": {"Al267": [-1.07, -0.94, -0.47], "O258": [0.42, -1.73, -0.52], "O237": [-1.41, -0.6, 1.15], "O218": [-0.83, 0.46, -1.73], "O210": [0.19, 1.23, -1.61], "Si200": [1.88, -2.39, -0.57], "O221": [-2.46, 2.03, -0.33], "Si188": [-2.61, 0.03, 1.98], "O239": [-2.95, -0.82, -1.2], "O215": [3.06, -1.24, -0.58], "O240": [-2.44, 1.63, 2.15], "Si203": [-0.12, 2.88, -2.28], "O224": [0.38, 3.68, -0.98], "O164": [0.35, 0.36, 3.98], "O212": [1.38, 3.58, 1.58], "O249": [2.46, 1.73, 3.01], "Si183": [2.79, 2.98, 2.06], "O236": [3.68, 2.98, 0.71], "Si178": [2.08, 2.38, -4.42], "O158": [3.7, 4.08, 3.02], "O154": [1.94, 2.64, -6.0], "Si191": [4.16, -4.6, -4.54], "Al144": [2.75, 2.4, -7.56], "Ga142": [-0.2, 3.14, -7.93], "N126": [1.09, 1.81, -8.33], "O151": [4.12, -4.81, -6.12], "N135": [-2.0, 2.65, -8.22], "N121": [0.23, 4.94, -8.3], "Ga140": [4.59, -3.82, -7.63], "N132": [3.28, 4.11, -8.23], "N124": [2.83, -4.2, -8.39], "Ga137": [2.04, 5.49, -7.9]}}, "change of HSE06's formation energy in a cell of twice the area, eV": 0.22}, {"charge": "+1", "formation_energy_eV": {"HSE06": 2.08, "HISS": 1.72, "r²SCAN": 2.71}, "in_HSE06": {"net_spin_moment_mu_B": 0, "atoms": [{"atom": "Al267", "bonds_angstrom": {"O258": 1.673, "O237": 1.686, "O210": 1.748, "O218": 1.987}, "bond_angles_degrees": [46.8, 108.5, 116.4, 120.0, 122.2, 131.1], "iao_charge": 1.5}, {"atom": "Ga142", "bonds_angstrom": {"N135": 1.894, "N121": 1.9, "N126": 1.906}, "bond_angles_degrees": [114.0, 115.1, 117.8], "iao_charge": 1.0, "iao_charge_in_the_clean_stack": 0.99}, {"atom": "O154", "bonds_angstrom": {"Si178": 1.628, "Al144": 1.791}, "bond_angles_degrees": [135.5], "iao_charge": -0.92, "iao_charge_in_the_clean_stack": -0.86}, {"atom": "Si183", "bonds_angstrom": {"O212": 1.594, "O236": 1.607, "O249": 1.618, "O158": 1.734}, "bond_angles_degrees": [100.4, 104.9, 105.7, 107.6, 111.6, 126.2], "iao_charge": 1.83, "iao_charge_in_the_clean_stack": 1.84}, {"atom": "O210", "bonds_angstrom": {"O218": 1.499, "Al267": 1.748}, "bond_angles_degrees": [75.0], "iao_charge": -0.51, "iao_charge_in_the_clean_stack": -0.92}], "new_bonds_angstrom": {"O158–Si183": 1.73, "O210–O218": 1.5, "O210–Al267": 1.75, "O218–Al267": 1.99, "O237–Al267": 1.69, "O258–Al267": 1.67}, "broken_bonds_angstrom": {"Ga142–O154": 2.75, "Si183–O210": 3.36}, "largest_move_of_a_host_atom_angstrom": {"within 5 Å": 1.24, "beyond": 0.52}, "included_correction_for_periodic_images_eV": 0.01, "near_atoms_angstrom": {"Al267": [-0.11, -0.18, 0.05], "O210": [0.76, 1.33, -0.07], "O258": [0.62, -1.66, -0.21], "O218": [0.08, 1.17, -1.39], "O237": [-1.3, -0.37, 1.24], "Si200": [2.0, -2.38, -0.5], "Si188": [-2.62, 0.11, 1.96], "O221": [-2.55, 2.03, -0.34], "O215": [3.16, -1.24, -0.56], "Si203": [-0.11, 2.7, -2.14], "O239": [-3.16, -0.68, -1.34], "O240": [-2.59, 1.72, 2.16], "O224": [0.36, 3.75, -1.0], "O164": [0.35, 0.36, 3.99], "O212": [1.39, 3.63, 1.62], "O249": [2.44, 1.72, 3.03], "Si183": [2.78, 2.97, 2.05], "O236": [3.67, 2.92, 0.72], "Si178": [2.01, 2.36, -4.45], "O158": [3.72, 4.05, 3.03], "O154": [1.82, 2.75, -6.02], "Al144": [2.73, 2.42, -7.53], "Ga142": [-0.18, 3.15, -7.86], "N126": [1.09, 1.8, -8.32], "N135": [-1.98, 2.66, -8.2], "N121": [0.26, 4.95, -8.27]}}, "change of HSE06's formation energy in a cell of twice the area, eV": 0.06, "higher_forms_without_the_electronic_search": {"r²SCAN": [{"eV_higher": 0.12, "net_spin_moment_mu_B": 0, "new_bonds_angstrom": {"O158–Si183": 1.73, "Si203–O210": 1.68, "O210–O224": 1.47, "O218–Al267": 1.73, "O237–Al267": 1.72, "O258–Al267": 1.71}, "broken_bonds_angstrom": {"Ga142–O154": 2.54, "Si183–O210": 3.91, "Si203–O224": 2.65}}, {"eV_higher": 0.33, "net_spin_moment_mu_B": 0, "new_bonds_angstrom": {"O158–Si183": 1.73, "O210–O258": 1.55, "O210–Al267": 1.77, "O218–Al267": 1.71, "O237–Al267": 1.69, "O258–Al267": 1.83}, "broken_bonds_angstrom": {"Si183–O210": 3.82}}]}}, {"charge": "0", "formation_energy_eV": {"HSE06": 2.52, "HISS": 2.68, "r²SCAN": 2.16}, "in_HSE06": {"net_spin_moment_mu_B": 1, "atoms": [{"atom": "Al267", "bonds_angstrom": {"O258": 1.7, "O237": 1.714, "O218": 1.768, "O210": 1.826}, "bond_angles_degrees": [86.7, 105.7, 106.2, 111.8, 120.4, 122.8], "iao_charge": 1.43}, {"atom": "O210", "bonds_angstrom": {"Si183": 1.669, "Al267": 1.826}, "bond_angles_degrees": [150.3], "iao_charge": -0.57, "iao_charge_in_the_clean_stack": -0.92}], "new_bonds_angstrom": {"O210–Al267": 1.83, "O218–Al267": 1.77, "O237–Al267": 1.71, "O258–Al267": 1.7}, "largest_move_of_a_host_atom_angstrom": {"within 5 Å": 0.23, "beyond": 0.15}, "hirshfeld_spins": {"O210": 0.62, "O218": 0.22}, "hyperfine_couplings_MHz": [{"atom": "O210", "isotope": "O-17", "isotropic": -44.9, "principal_values": [-259.1, 61.8, 62.6]}, {"atom": "O218", "isotope": "O-17", "isotropic": -31.0, "principal_values": [-112.2, 9.4, 9.9]}, {"atom": "O249", "isotope": "O-17", "isotropic": -9.5, "principal_values": [-32.1, 1.7, 1.8]}, {"atom": "Si183", "isotope": "Si-29", "isotropic": 25.5, "principal_values": [24.1, 25.9, 26.6]}], "localised_orbitals": [{"eV": 1.11, "spin": "down", "filling": 0.0, "share_on_the_near_atoms": 0.95, "largest_shares": {"O210": 0.6, "O218": 0.21}}], "included_correction_for_periodic_images_eV": 0.0, "near_atoms_angstrom": {"Al267": [0.0, 0.0, 0.0], "O258": [0.54, -1.59, -0.28], "O237": [-1.25, -0.12, 1.17], "O218": [-0.03, 1.18, -1.32], "O210": [1.45, 0.91, 0.64], "Si200": [1.88, -2.4, -0.49], "Si188": [-2.62, 0.17, 1.9], "Si203": [-0.25, 2.6, -2.09], "Si183": [2.1, 2.21, 1.46], "O215": [3.11, -1.32, -0.5], "O221": [-2.8, 2.0, -0.36], "O239": [-3.27, -0.73, -1.42], "O212": [0.95, 3.31, 1.51], "O224": [0.14, 3.78, -1.02], "O240": [-2.77, 1.77, 2.14], "O249": [2.35, 1.58, 2.93], "O164": [0.3, 0.37, 4.07]}}, "change of HSE06's formation energy in a cell of twice the area, eV": -0.01, "higher_forms_without_the_electronic_search": {"r²SCAN": [{"eV_higher": 1.93, "net_spin_moment_mu_B": 1, "new_bonds_angstrom": {"O158–Si183": 1.74, "Si203–O210": 1.59, "O210–Al267": 1.78, "O218–Al267": 1.77, "O237–Al267": 1.76, "O258–Al267": 1.75}, "broken_bonds_angstrom": {"Si183–O210": 4.7, "Si203–O218": 3.97}}]}}, {"charge": "−1", "formation_energy_eV": {"HSE06": 3.2, "HISS": 3.63, "r²SCAN": 2.5}, "in_HSE06": {"net_spin_moment_mu_B": 0, "atoms": [{"atom": "Al267", "bonds_angstrom": {"O258": 1.733, "O210": 1.742, "O237": 1.761, "O218": 1.776}, "bond_angles_degrees": [101.7, 104.2, 108.1, 110.3, 115.1, 117.2], "iao_charge": 1.39}], "new_bonds_angstrom": {"O210–Al267": 1.74, "O218–Al267": 1.78, "O237–Al267": 1.76, "O258–Al267": 1.73}, "largest_move_of_a_host_atom_angstrom": {"within 5 Å": 0.22, "beyond": 0.09}, "included_correction_for_periodic_images_eV": 0.19, "near_atoms_angstrom": {"Al267": [0.13, 0.05, 0.02], "O237": [-1.21, -0.13, 1.14], "O258": [0.55, -1.6, -0.31], "O218": [-0.13, 1.05, -1.42], "O210": [1.49, 0.8, 0.82], "Si200": [1.88, -2.43, -0.47], "Si188": [-2.57, 0.13, 1.86], "Si203": [-0.28, 2.49, -2.08], "Si183": [2.08, 2.09, 1.49], "O221": [-2.83, 1.97, -0.37], "O215": [3.14, -1.39, -0.49], "O239": [-3.28, -0.77, -1.44], "O212": [0.99, 3.29, 1.56], "O224": [0.17, 3.66, -1.01], "O240": [-2.78, 1.73, 2.13], "O164": [0.32, 0.37, 4.09], "O249": [2.42, 1.75, 3.08]}}, "change of HSE06's formation energy in a cell of twice the area, eV": 0.02}], "to_add_to_HSE06's_formation_energies_eV": {"with Si from amorphous SiO₂ that is in equilibrium with the element O": -8.58}, "charges_tried_and_not_held": {"HSE06": {"+3": "a hole lay in the stack's own filled states, wholly or in part"}, "r²SCAN": {"+3": "a hole lay in the stack's own filled states, wholly or in part"}}, "agreement_of_the_functionals": {"formation_energies_of_one_sign": "4 of 4"}, "levels_in_a_second_code_eV": {"about": "Single points in VASP 6.6.1, at 600 eV in r²SCAN and 450 eV in HSE06, on the same structures, in the lowest of the spins tried and with no test of where the charge lies, with the same correction, and lined up with our DFT code's band edges by the middle of the clean cell's gap.", "r²SCAN": {"+2/+1": 0.12, "+2/0": -0.22, "+1/0": -0.56, "0/−1": 0.36}}, "run_times": ["r²SCAN relaxation in our DFT code (266 atoms): 43 s on 16 vCPUs (AMD EPYC).", "search of the defect's forms with the learned potential PET-MAD, 2 runs (266 atoms): 231 to 395 s each on 16 vCPUs (AMD EPYC).", "r²SCAN single point with a search for lower states in our DFT code (266 atoms): 146 s on 16 vCPUs (AMD EPYC).", "r²SCAN rough single points on the proposed forms in our DFT code, 3 runs (266 atoms): 45 to 187 s each on 16 vCPUs (AMD EPYC 9755, Intel Xeon 6975P-C).", "r²SCAN relaxation in our DFT code, 23 runs (266 atoms): 12 to 41 s each on one H100.", "relaxations with a learned potential, and not DFT, 5 runs (266 atoms): 7 to 16 s each on one shared H100.", "r²SCAN single point with a search for lower states in our DFT code, 4 runs (266 atoms): 13 to 20 s each on one H100.", "HSE06 relaxation in our DFT code, 11 runs (266 to 532 atoms): 17 to 143 s each on one H100.", "HSE06 single point with a search for lower states in our DFT code (266 atoms): 35 s on one H200.", "HSE06 single point with a search for lower states in our DFT code, 8 runs (266 atoms): 37 to 71 s each on one H100.", "HISS single point with a search for lower states in our DFT code, 5 runs (266 atoms): 54 to 73 s each on one H100.", "TASK single point with a search for lower states in our DFT code, 4 runs (266 atoms): 16 to 21 s each on one H100.", "TASK single point with a search for lower states in our DFT code (266 atoms): 122 s on 16 vCPUs (AMD EPYC).", "HSE06 relaxation in our DFT code (532 atoms): 41 s on one H200."]}